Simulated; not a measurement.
{"formula": "Y5SbSe4", "space_group": "Immm", "property": "orbital make-up of the electronic states", "method": {"name": "r²SCAN+rVV10, with Löwdin's projections of the states", "program": "our DFT code", "known_error": "In our tests on 61 crystals, our DFT code and VASP agreed within 0.05 eV on a centre and 1 point on a share nine times in ten, but another choice of orbitals often changes a share by 10 to 60% of itself, and typically moves a centre by 0.1 eV, or by 0.3 for an early metal's d and 0.7 for a metal's p."}, "notes": ["Our DFT code projects the states on free atoms' orbitals, made orthogonal by Löwdin's method, and our own script averages over energy, so counts and shares are approximate.", "A shell's centre is the mean energy of the middle 80% of its filled states, over all its element's atoms, and its marks are the means around their 10% and 90% points. Its count includes its share of the bonds, so a formally empty shell has one too.", "Energies are from the Fermi level, and states are counted down to −17 eV. A shell may have gaps between its marks, so its centre is a mean and needn't be a level. Weight in a distant band can pull a mark far out, and the centre too.", "Densities of states are of both spins, and are converged to about 5%, except beside narrow peaks and in dips. Those at the Fermi level are averaged over about 0.1 eV, so beside a steep edge they take in its tail.", "The rest of the states lies in shells that aren't named, such as most elements' outer s, or in no orbital, as between the atoms. Most metals' empty p shells aren't projected on, so their neighbours' counts and shares take in part of that weight.", "The d shell of Y is wide enough to take in part of the neighbours' states, so its weight in the filled states and at the Fermi level can be too high.", "These states are calculated without spin–orbit coupling, which would split Sb 5p and Se 4p."], "values": {"filled_shells": {"Y 4d": {"electrons_per_atom": 2.2, "centre_eV": null, "lower_mark_eV": null, "upper_mark_eV": -0.3}, "Sb 5s": {"electrons_per_atom": 1.4, "centre_eV": -10.25, "lower_mark_eV": -10.5, "upper_mark_eV": -9.1}, "Sb 5p": {"electrons_per_atom": 3.9, "centre_eV": -3.22, "lower_mark_eV": -4.9, "upper_mark_eV": -2.2}, "Se 4p": {"electrons_per_atom": 4.6, "centre_eV": -5.22, "lower_mark_eV": -6.3, "upper_mark_eV": -4.2}}, "states_at_the_fermi_level_per_eV_per_atom": 0.47, "mean_states_per_eV_per_atom_in_ranges_from_the_fermi_level": {"−1.5 to 0 eV": 0.25, "−0.3 to 0 eV": 0.41, "0 to 0.3 eV": 0.47, "0 to 1.5 eV": 0.67}, "shares_at_the_fermi_level_percent": {"Y 4d": 83, "Se 4p": 7, "Sb 5p": 3, "the rest": 8}, "states_at_the_fermi_level_per_eV_per_atom_of_its_element": {"Y 4d": 0.78, "Sb 5s": 0.007, "Sb 5p": 0.12, "Se 4p": 0.077}}, "structure": {"cell": {"a": 4.132, "b": 5.846, "c": 20.55}, "sites": [["Y", "2a", 0, 0, 0], ["Y", "4i", 0, 0, 0.1996], ["Y", "4i", 0, 0, 0.394], ["Sb", "2d", 0.5, 0, 0.5], ["Se", "4j", 0.5, 0, 0.1009], ["Se", "4j", 0.5, 0, 0.2969]], "relaxed_in": "r²SCAN+rVV10", "starting_structure": "a calculated one from the Alexandria database"}, "ground_state": {"method": "r²SCAN+rVV10", "program": "our DFT code", "energy_above_hull_meV_per_atom": 11, "magnetic_order": "none"}, "notes_on_the_results": {"notes": ["Part of Y 4d lies far down, among the s bands, which pull its lower mark down to −10.2 eV, and can pull its centre too, which comes out at −3.72 eV, so neither is given as a value.", "Within 1.5 eV of the Fermi level the density of states, per eV and atom and averaged over about 0.1 eV, is highest (0.98) at the upper end of that range. Within 1.5 eV of the Fermi level it is lowest (0.094) at the lower end of that range."]}, "run_times": {"this_property": ["Our DFT code, r²SCAN+rVV10 single point with density of states (10 atoms, 9×9×9 k-mesh, 16×16×16 k-mesh for the density of states): 71 s on 16 vCPUs (AMD EPYC)."]}}